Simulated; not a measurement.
{"formula": "Sr2CaWO6", "space_group": "C2/m", "property": "band gap", "method": {"name": "HSE06, without phonons or spin–orbit coupling, but for the values that name the coupling", "program": "dft"}, "notes": ["The change that spin–orbit coupling makes to the gap is from HSE06 made self-consistent with it.", "Coordinates of k are in the reciprocal axes of the conventional cell."], "structure": {"cell": {"a": 9.969, "b": 5.79, "c": 5.857, "beta": 124.79}, "sites": [["Sr", "4i", 0.2473, 0, 0.7343], ["Ca", "2a", 0, 0, 0], ["W", "2d", 0, 0.5, 0.5], ["O", "4i", 0.2752, 0, 0.1858], ["O", "8j", 0.0503, 0.267, 0.3253]], "relaxed_in": "r²SCAN", "starting_structure": "a calculated one from the Alexandria database"}, "values": {"band_gap_eV": 4.55, "gap_type": "indirect", "valence_top_at": "zone-boundary point k = (0, 0, 0.5)", "conduction_bottom_at": "zone-boundary point k = (1, 0, 0)", "least_direct_gap_eV": 4.58, "least_direct_gap_at": "zone-boundary point k = (1, 0, 0)", "band_gap_with_spin_orbit_eV": 4.53, "least_direct_gap_with_spin_orbit_eV": 4.56}, "measured": ["Measured on Sr2CaWO6 (double perovskite, P21/c): band gap 3.51 eV (powder, optical gap quoted from earlier work).", "Measured on Sr2CaWO6 (P21/c): band gap 3.6 eV (powder, diffuse reflectance).", "Measured on Sr2CaWO6 (P21/c): optical gap 3.6 eV (at room temperature, from the onset of optical absorption)."], "ground_state": {"method": "r²SCAN", "program": "dft", "energy_above_hull_meV_per_atom": 10, "band_gap_eV": 3.49, "band_gap_with_spin_orbit_eV": 3.47, "magnetic_order": "none"}, "notes_on_the_results": {"notes": ["The remaining notes are on the crystal's structure and ground state.", "The crystal lies 10 meV per atom above another structure of this formula, a measured one (COD 2104688) in space group P2_1/c."], "on_the_method": {"known_error": "In our tests on 35 oxides of early transition metals to which it gave over 4 eV, HSE06's gap was always wider than the measured one, mostly an edge of absorption, by 1.0 eV on average."}}, "run_times": {"this_property": ["HSE06 single point with band energies, 2 runs (10 atoms): 10 s (3×3×3 k-mesh, bands at 2 k-points) and 12 s (48 k-points, bands at 5 k-points) on 16 vCPUs (AMD EPYC).", "HSE06+SOC single point with band energies (10 atoms, 3×3×3 k-mesh, bands at 2 k-points): 37 s on 16 vCPUs (AMD EPYC).", "Together these used 16 vCPU-minutes."]}}